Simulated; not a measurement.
{"formula": "Ce6Mg23Si", "space_group": "Fm-3m", "property": "Raman spectrum", "method": {"name": "harmonic modes at Γ, from force constants by displacements in r²SCAN", "program": "The DFT code, with our own scripts for the modes and their symmetries", "known_error": "In our tests on 8 metals, half of 23 measured Raman lines were met within 2.1%, but three were 13 to 15% off."}, "notes": ["Only a few kinds of bond are examined in naming a mode's motion, so it may also stretch others.", "The lines' areas aren't calculated.", "Scattering by magnons is left out.", "The k-points can move a metal's low modes far: in our tests a denser mesh raised one by half in one metal, and made a large imaginary one real in another.", "The remaining notes are on the crystal's structure and ground state.", "r²SCAN leaves the 4f electron of trivalent Ce at the Fermi level, which can make an insulator a metal. A partly filled 4f shell has several states in r²SCAN, and a calculation can end in one that is up to 0.1 eV per atom above the lowest.", "r²SCAN can give a metal moments that are too large, or that the real one lacks, and can choose the wrong order."], "caution": "Some of these results are doubtful; see the notes after them.", "structure": {"cell": {"a": 14.574}, "sites": [["Ce", "24e", 0.2962, 0, 0], ["Mg", "4a", 0, 0, 0], ["Mg", "24d", 0, 0.25, 0.25], ["Mg", "32f", 0.122, 0.122, 0.122], ["Mg", "32f", 0.3284, 0.3284, 0.3284], ["Si", "4b", 0.5, 0.5, 0.5]], "relaxed_in": "r²SCAN", "starting_structure": "a measured one from the Crystallography Open Database"}, "values": {"lines_allowed_by_symmetry": 11, "strongest_line_cm-1": null, "strongest_line_percent_of_area": null, "strongest_line_efficiency_1e-9_per_cm_per_sr": null, "total_efficiency_1e-9_per_cm_per_sr": null, "lines": [{"frequency_cm-1": 74, "symmetry": "T2g", "kinetic_energy_and_motion": "Ce 89%; bends Ce₆Si groups"}, {"frequency_cm-1": 87, "symmetry": "Eg", "kinetic_energy_and_motion": "Ce 93%; stretches Ce–Si antisymmetrically"}, {"frequency_cm-1": 94, "symmetry": "A1g", "kinetic_energy_and_motion": "Ce 99%; stretches Ce–Si symmetrically"}, {"frequency_cm-1": 147, "symmetry": "T2g", "kinetic_energy_and_motion": "Mg 89%"}, {"frequency_cm-1": 170, "symmetry": "T2g", "kinetic_energy_and_motion": "Mg 100%"}, {"frequency_cm-1": 170, "symmetry": "Eg", "kinetic_energy_and_motion": "Mg 93%"}, {"frequency_cm-1": 181, "symmetry": "T2g", "kinetic_energy_and_motion": "Mg 99%"}, {"frequency_cm-1": 183, "symmetry": "A1g", "kinetic_energy_and_motion": "Mg 99%"}, {"frequency_cm-1": 207, "symmetry": "A1g", "kinetic_energy_and_motion": "Mg 100%"}, {"frequency_cm-1": 226, "symmetry": "Eg", "kinetic_energy_and_motion": "Mg 100%"}, {"frequency_cm-1": 238, "symmetry": "T2g", "kinetic_energy_and_motion": "Mg 100%"}], "optical_modes_by_where_symmetry_allows_them": {"Raman": "3A1g + 3Eg + 5T2g", "infrared": "10T1u", "neither Raman nor infrared": "3A2u + 3Eu + 3T1g + 5T2u"}}, "ground_state": {"method": "r²SCAN", "program": "dft", "energy_above_hull_meV_per_atom": 0, "magnetic_order": "ferromagnetic", "kind_of_order_is_decided_in_this_method": false}, "notes_on_the_results": {"notes": ["In r²SCAN the crystal has no gap, so any laser would be in resonance.", "Its stability wasn't tested further by a spectrum from frozen waves.", "The remaining notes are on the crystal's structure and ground state.", "The magnetic order is undecided, since the lowest states are too close to rank with confidence."]}, "run_times": {"this_property": ["r²SCAN finite-difference Γ-point phonons with their ground state (30 atoms, 5×5×5 k-mesh, spin-polarised): 52 min on 16 vCPUs (Intel Xeon)."]}}